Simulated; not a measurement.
{"formula": "Al2AmSi2O8", "space_group": "P-3c1", "property": "magnetic ground state among collinear orders", "method": {"name": "r²SCAN", "program": "dft", "known_error": "On compounds of Ce, Yb and the actinides in our tests, it told rightly whether a magnet has a net moment or is an antiferromagnet in 29 of 41, and gave moments to 30 of 43 that have no magnetic order."}, "notes": ["The moments are spins alone, and a site's is that within a sphere whose radius is about 0.4 of its atom's shortest bond.", "The values with spin–orbit coupling rest on a further run, with no atom moved and the spins started along c. All the others leave it out.", "Nearly all the compounds of Am from which the hull is built are copies of like elements' compounds, so a missing competing phase is likelier than usual.", "A partly filled 5f shell has several states in r²SCAN, and a calculation can end in one that is up to 0.1 eV per atom above the lowest, with another gap and another ranking of the magnetic orders. In our tests against measurement, r²SCAN bound trivalent americium too weakly, by about 0.8 eV for each Am atom, and tetravalent by 0.4. So it can make americium divalent where it really isn't.", "The moments on americium are the spins alone, without the orbital moment. In trivalent americium, the usual kind, the orbital moment cancels the spin, so americium may really have no moment.", "r²SCAN puts the filled 5f levels of americium too high and the empty ones too low, so the real gap may be much wider than r²SCAN's, as it was by 1.5 to 2 eV in our tests of three dioxides.", "With spin–orbit coupling a gap in r²SCAN is usually too narrow, so it needn't be nearer the real one than the gap without."], "caution": "Some of these results are doubtful; see the notes after them.", "values": {"magnetic_order": "ferromagnetic", "kind_of_order_is_decided_in_this_method": false, "net_moment_μB_per_formula_unit": 7.0, "magnetisation_T": 0.45, "site_moments_μB": {"Am": 6.46}, "with_spin_orbit": {"sizes_of_spin_moments_μB": {"Am": 6.29}, "net_spin_moment_μB_per_formula_unit": 6.86}, "without_it_on_the_same_k_points": {"sizes_of_spin_moments_μB": {"Am": 6.46}, "net_spin_moment_μB_per_formula_unit": 7.0}, "list_of_orders": [{"order": "parallel spins", "energy_meV_per_magnetic_atom": 0}, {"order": "spins opposed in none of the Am–Am pairs at 5.22 Å and half at 7.63 Å", "energy_meV_per_magnetic_atom": 0.0}, {"order": "spins opposed in none of the Am–Am pairs at 5.22 Å and all at 7.63 Å", "energy_meV_per_magnetic_atom": 0.0}, {"order": "spins opposed in 2/3 of the Am–Am pairs at 5.22 Å and all at 7.63 Å", "energy_meV_per_magnetic_atom": 0.9}]}, "structure": {"cell": {"a": 5.22, "c": 15.267}, "sites": [["Al", "4d", "1/3", "2/3", 0.1449], ["Am", "2b", 0, 0, 0], ["Si", "4d", "1/3", "2/3", 0.3603], ["O", "4d", "1/3", "2/3", 0.2564], ["O", "12g", 0.0122, 0.4152, 0.3989]], "relaxed_in": "r²SCAN", "starting_structure": "a guess, made by putting other elements into another crystal's structure, with its cell estimated from like compounds, by learned potentials and a fit to DFT's volumes"}, "ground_state": {"method": "r²SCAN", "program": "dft", "energy_above_hull_meV_per_atom": 1}, "notes_on_the_results": {"notes": ["By their coarse meshes of k-points, the list's energies can be several meV off.", "The magnetic order is undecided, since the lowest states are too close to rank with confidence. One of them has opposed spins and no net moment, and the values are for another.", "This is the lowest state found from six collinear starts. The list's distances and energies, per Am, are from rougher runs with fewer k-points, on the structure relaxed from parallel spins. With the full k-points, and relaxed only where that promised a gain, the best other state (spins opposed in none of the pairs at 5.22 Å and all at 7.63 Å) lies within 0.1 meV per Am of it. The gap depends on the order: in r²SCAN and on the same k-points, another state, with opposed spins and no net moment, has a gap that is 0.11 eV wider. The list leaves out further states, from +1.0 up."]}}